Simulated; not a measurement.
{"formula": "Fr2RbFeF6", "space_group": "Fm-3m", "property": "magnetocrystalline anisotropy and orbital moments", "method": {"name": "r²SCAN with spin–orbit coupling, by second variation with a local stand-in for r²SCAN's exchange–correlation kernel in the spins' response", "program": "dft", "known_error": "We haven't tested its orbital moments against measurements."}, "notes": ["These values belong to the calculated collinear order, which may well not be the real one, and another order would have others.", "The crystal and its order are cubic, so to second order in the coupling no direction is favoured. The fourth-order constant that is left isn't calculated.", "Orbital moments are means over a site's atoms, within atomic spheres, in second variation, and positive where parallel to the atom's spin.", "The finest k-mesh has 64 points, with 117 empty bands and a smearing of 0.05 eV.", "The remaining notes are on the crystal's structure and ground state.", "Nearly all the compounds of Fr from which the hull is built are copies of like elements' compounds, so a missing competing phase is likelier than usual.", "In our tests on five chlorides and bromides, the gap in r²SCAN with a U was up to 1.5 eV too narrow. We have tested no fluoride, whose gap may be several eV too narrow.", "r²SCAN+U can choose the wrong magnetic order, or give one to a crystal that really has none."], "caution": "The crystal's structure or ground state is in some doubt; see the notes after the results.", "structure": {"cell": {"a": 9.31}, "sites": [["Fr", "8c", 0.25, 0.25, 0.25], ["Rb", "4a", 0, 0, 0], ["Fe", "4b", 0.5, 0.5, 0.5], ["F", "24e", 0.2905, 0, 0]], "relaxed_in": "r²SCAN+U (U = 2.5 eV on Fe)", "starting_structure": "a guess, made by putting other elements into another crystal's structure, with its cell estimated from like compounds, by learned potentials and a fit to DFT's volumes"}, "values": {"anisotropy_constant_MJ_per_m3": null, "spin_magnetisation_T": 0.29, "orbital_moments_μB": {"spins along a": {"Fe": 0.01}}}, "ground_state": {"method": "r²SCAN+U", "program": "dft", "energy_above_hull_meV_per_atom": 0, "magnetic_order": "ferromagnetic", "kind_of_order_is_decided_in_this_method": false}, "notes_on_the_results": {"notes": ["Spin–orbit coupling is added to the collinear state by second variation. In r²SCAN the spin moments within atomic spheres are Fe 4.04, F 0.10 μB. This calculation leaves out the U, so its moments and gap differ from the ground state's. Without spin–orbit coupling, and on a rough k-mesh, the gap is about 2.8 eV.", "The remaining notes are on the crystal's structure and ground state.", "The magnetic order is undecided, since the lowest states are too close to rank with confidence.", "The gap depends on the order: in r²SCAN+U and on the same k-points, another state, with opposed spins and no net moment, has a gap that is 0.13 eV wider."]}, "run_times": {"this_property": ["r²SCAN single point with force-theorem magnetic anisotropy (10 atoms, 4×4×4 k-mesh, spin-polarised): 42 s on 4 vCPUs (Intel Xeon)."]}}